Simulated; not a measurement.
{"formula": "BaMgSiO4", "space_group": "P6_3", "property": "second-order optical susceptibility", "method": {"name": "r²SCAN perturbation theory to third order, for the electrons at low frequency with the ions held", "program": "The DFT code, with our own scripts for the figures over directions", "known_error": "In our tests on 17 crystals with gaps over 1.5 eV in r²SCAN, a main entry was typically 15% from the one measured with infrared light and at worst 3 times it, in NaNO₂, and small entries were far rougher."}, "notes": ["The response has local fields but no excitons, and keeps r²SCAN's own gap, which is about 4.8 eV on its k-mesh, though a mesh can miss the band edges.", "d is half of χ⁽²⁾, in Voigt's notation with x along a and z along c. Symmetry, and Kleinman's at low frequency, gives the entries that aren't listed, and all change sign in the inverted crystal.", "A powder's d is Kurtz and Perry's root mean square over orientations, which ignores phase matching. The largest d is a size, without its sign.", "Miller's ratio is the powder's d over the cube of the mean linear susceptibility.", "The remaining notes are on the crystal's structure and ground state.", "The gap in r²SCAN is typically 20 to 30% too narrow, by our tests."], "structure": {"cell": {"a": 9.128, "c": 8.757}, "sites": [["Ba", "2a", 0, 0, 0], ["Ba", "2b", "1/3", "2/3", 0.0172], ["Ba", "2b", "1/3", "2/3", 0.5247], ["Mg", "6c", 0.0124, 0.3317, 0.2132], ["Si", "6c", 0.0116, 0.3398, 0.8179], ["O", "6c", 0.0619, 0.3498, 0.9982], ["O", "6c", 0.0908, 0.236, 0.7326], ["O", "6c", 0.0939, 0.5343, 0.7568], ["O", "6c", 0.194, 0.7632, 0.3005]], "relaxed_in": "r²SCAN", "starting_structure": "a calculated one from the Materials Project"}, "values": {"powder_d_pm_per_V": 0.79, "largest_d_with_pump_and_harmonic_polarised_alike_pm_per_V": 1.31, "light_polarised_for_that_d": "along c", "d_pm_per_V": {"d33": 1.31, "d31": -0.76}, "refractive_indices_for_light_polarised": {"across c": 1.672, "along c": 1.673}, "miller_ratio_pm_per_V": 0.136}, "ground_state": {"method": "r²SCAN", "program": "dft", "energy_above_hull_meV_per_atom": 22, "magnetic_order": "none"}, "run_times": {"this_property": ["r²SCAN DFPT Raman tensors and χ⁽²⁾ with their ground state (42 atoms, 2×2×2 k-mesh, 3×3×3 k-mesh for the density and further k-points of its own for the field's response): 2.5 min on 16 vCPUs (Intel Xeon)."]}}